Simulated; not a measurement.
{"formula": "Mg8Mn3O11", "space_group": "R-3m", "property": "electronic permittivity and Born charges", "method": {"name": "HSE06 perturbation theory, with the ions held, on the structure from r²SCAN+U (U = 1.7 eV on Mn), in its magnetic order and averaged over that order's domains", "program": "dft", "known_error": "In our tests of HSE06 on 15 magnetic insulators, beside four in which it gave no value or didn't finish, the electronic permittivity was typically 6% from the measured one, and no crystal's mean error was much over 10%, except in two compounds of Eu, whose values were 20 and 51% too high."}, "notes": ["The indices and the reflectance, at normal incidence, hold well below the gap and above the vibrations, and the polarisability is by Clausius and Mossotti's relation. A single permittivity is a mean over directions, and the single index and the reflectance follow from the mean electronic permittivity. The principal indices are listed lowest first, and the birefringence is their spread.", "Tensors have x along a and y in the plane of a and b, and a Born tensor is that of the atom at its site's listed position, with a row for each direction of the field. An element's sites are numbered in the structure's order.", "The structure's stability wasn't tested in HSE06.", "The remaining notes are on the crystal's structure and ground state.", "A non-collinear magnetic order, of which none was calculated, may be lower.", "In our tests on oxides of divalent Mn or Ni, the gap in r²SCAN with a U was mostly too narrow, by up to 1.8 eV.", "r²SCAN+U can choose the wrong magnetic order, or give one to a crystal that really has none."], "values": {"electronic_permittivity": 3.38, "refractive_index": 1.84, "principal_refractive_indices": [1.827, 1.844, 1.844], "birefringence": 0.017, "reflectance_below_the_gap": 0.087, "electronic_polarisability_Å3_per_formula_unit": 22.7, "electronic_permittivity_tensor": [[3.4, 0, 0], [0, 3.4, 0], [0, 0, 3.34]], "born_charges_e": [{"site": "Mg1", "mean": 2.08, "tensor": [[2.01, 0, 0], [0, 2.01, 0], [0, 0, 2.23]]}, {"site": "Mg2", "mean": 2.08, "tensor": [[2.02, 0, 0], [0, 2.02, 0], [0, 0, 2.2]]}, {"site": "Mg3", "mean": 2.08, "tensor": [[2.02, 0, 0], [0, 2.02, 0], [0, 0, 2.2]]}, {"site": "Mg4", "mean": 2.08, "tensor": [[2.02, 0, 0], [0, 2.02, 0], [0, 0, 2.2]]}, {"site": "Mn1", "mean": 2.2, "tensor": [[2.34, 0, 0], [0, 2.34, 0], [0, 0, 1.92]]}, {"site": "Mn2", "mean": 2.2, "tensor": [[2.34, 0, 0], [0, 2.34, 0], [0, 0, 1.92]]}, {"site": "O1", "mean": -2.08, "tensor": [[-2.01, 0, 0], [0, -2.01, 0], [0, 0, -2.23]]}, {"site": "O2", "mean": -2.08, "tensor": [[-2.02, 0, 0], [0, -2.02, 0], [0, 0, -2.21]]}, {"site": "O3", "mean": -2.08, "tensor": [[-2.01, 0, 0], [0, -2.01, 0], [0, 0, -2.22]]}, {"site": "O4", "mean": -2.14, "tensor": [[-2.18, 0, 0], [0, -2.18, 0], [0, 0, -2.05]]}, {"site": "O5", "mean": -2.14, "tensor": [[-2.18, 0, 0], [0, -2.18, 0], [0, 0, -2.05]]}, {"site": "O6", "mean": -2.14, "tensor": [[-2.18, 0, 0], [0, -2.18, 0], [0, 0, -2.05]]}]}, "structure": {"cell": {"a": 3.013, "c": 81.915}, "sites": [["Mg", "6c", 0, 0, 0.1814], ["Mg", "6c", 0, 0, 0.2728], ["Mg", "6c", 0, 0, 0.3643], ["Mg", "6c", 0, 0, 0.4557], ["Mn", "3a", 0, 0, 0], ["Mn", "6c", 0, 0, 0.0914], ["O", "3b", 0, 0, 0.5], ["O", "6c", 0, 0, 0.0457], ["O", "6c", 0, 0, 0.1372], ["O", "6c", 0, 0, 0.2254], ["O", "6c", 0, 0, 0.3168], ["O", "6c", 0, 0, 0.4083]], "relaxed_in": "r²SCAN+U (U = 1.7 eV on Mn)", "starting_structure": "a calculated one from the Materials Project"}, "ground_state": {"method": "r²SCAN+U", "program": "dft", "energy_above_hull_meV_per_atom": 14, "magnetic_order": "antiferromagnetic"}, "run_times": {"this_property": ["HSE06 single point (44 atoms, 15 k-points, spin-polarised): 52 s on 16 vCPUs (AMD EPYC).", "HSE06 DFPT permittivity and Born charges with their ground state (44 atoms, 15 k-points, further k-points of its own for the field's response, spin-polarised): 17 min on 32 vCPUs (Intel Xeon).", "Together these used 9.3 vCPU-hours."]}}